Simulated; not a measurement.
{"formula": "C12H6N4", "space_group": "P-1", "property": "electric field gradients and quadrupole couplings", "method": {"name": "r²SCAN+rVV10", "program": "dft", "known_error": "In our tests on 74 crystals, 83 quadrupole couplings of various elements lay typically 10% from the measured ones, and within 25% four times in five, though small ones can be far off."}, "notes": ["The gradients are for atoms at rest. Vzz is the tensor's principal value of largest size. A coupling is the size of eQVzz/h, for the isotope's tabulated quadrupole moment Q (Stone, IAEA, INDC(NDS)-0833, 2021). A site's number counts its element's sites in the structure's order.", "Our tests had no ²H, and no ¹⁴N in a molecule. Where water or a CH₃, NH₃ or NH₄ group turns, a measured coupling is an average, and can be far smaller.", "The remaining notes are on the crystal's structure and ground state.", "In a crystal of molecules, the gap in r²SCAN+rVV10 was typically 35 to 45% narrower than by G₀W₀ in our tests."], "values": {"sites": {"C1": {"Vzz_1e21_V_per_m2": 3.91, "asymmetry": 0.24}, "C2": {"Vzz_1e21_V_per_m2": 2.91, "asymmetry": 0.47}, "C3": {"Vzz_1e21_V_per_m2": 3.23, "asymmetry": 0.12}, "C4": {"Vzz_1e21_V_per_m2": -2.08, "asymmetry": 0.32}, "C5": {"Vzz_1e21_V_per_m2": -3.52, "asymmetry": 0.01}, "C6": {"Vzz_1e21_V_per_m2": 3.34, "asymmetry": 0.56}, "H1": {"Vzz_1e21_V_per_m2": 2.76, "asymmetry": 0.04, "isotope": "2H", "quadrupole_coupling_size_MHz": 0.191, "highest_NQR_line_MHz": 0.145}, "H2": {"Vzz_1e21_V_per_m2": 2.86, "asymmetry": 0.03, "isotope": "2H", "quadrupole_coupling_size_MHz": 0.198, "highest_NQR_line_MHz": 0.15}, "H3": {"Vzz_1e21_V_per_m2": 2.72, "asymmetry": 0.07, "isotope": "2H", "quadrupole_coupling_size_MHz": 0.188, "highest_NQR_line_MHz": 0.144}, "N1": {"Vzz_1e21_V_per_m2": -9.9, "asymmetry": 0.29, "Vzz_axis": "at 58° to its shortest bond (to C)", "isotope": "14N", "quadrupole_coupling_size_MHz": 4.9, "highest_NQR_line_MHz": 4.02}, "N2": {"Vzz_1e21_V_per_m2": -7.84, "asymmetry": 0.04, "Vzz_axis": "towards a neighbouring C", "isotope": "14N", "quadrupole_coupling_size_MHz": 3.87, "highest_NQR_line_MHz": 2.95}}}, "structure": {"cell": {"a": 3.67, "b": 5.735, "c": 10.878, "alpha": 94.48, "beta": 95.38, "gamma": 94.54}, "sites": [["C", "2i", 0.0288, 0.3321, 0.2359], ["C", "2i", 0.0267, 0.9619, 0.9353], ["C", "2i", 0.0822, 0.268, 0.1143], ["C", "2i", 0.133, 0.8366, 0.6954], ["C", "2i", 0.2012, 0.7823, 0.5706], ["C", "2i", 0.2342, 0.0634, 0.7527], ["H", "2i", 0.111, 0.5074, 0.2788], ["H", "2i", 0.2091, 0.3919, 0.0578], ["H", "2i", 0.361, 0.1954, 0.7003], ["N", "2i", 0.1828, 0.1243, 0.8692], ["N", "2i", 0.2636, 0.7401, 0.4695]], "relaxed_in": "r²SCAN+rVV10", "starting_structure": "a measured one from the Crystallography Open Database"}, "ground_state": {"method": "r²SCAN+rVV10", "program": "dft", "energy_above_hull_meV_per_atom": 293, "magnetic_order": "none"}, "notes_on_the_results": {"notes": ["By Löwdin's projections, N1's p orbital along the axis of Vzz holds 1.62 electrons, and the two across it 1.14 each on average; N2's p orbital along the axis of Vzz holds 1.49 electrons, and the two across it 1.11 each on average. These counts move charge from anions to cations, so they compare only between sites with like neighbours, and to about 0.03 electron. In our tests such counts followed large changes of a gradient, but not always those of about 10%.", "The remaining notes are on the crystal's structure and ground state.", "Its volume ends 5% smaller than in the measured structure from which it began. The calculation leaves out thermal and zero-point expansion."]}, "run_times": {"this_property": ["r²SCAN+rVV10 single point with electric field gradients (22 atoms, 180 k-points): 10 s on 16 vCPUs (AMD EPYC).", "r²SCAN+rVV10 single point (22 atoms, 180 k-points): 9 s on 16 vCPUs (AMD EPYC).", "Together these used 5.1 vCPU-minutes."]}}